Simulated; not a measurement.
{"formula": "AgPbPuSe3", "space_group": "P2_1/m", "property": "relaxed structure and formation energy", "method": {"name": "r²SCAN+rVV10", "program": "dft", "known_error": "On compounds of Pa to Cm in our tests, with or without rVV10, it missed over 50 measured formation enthalpies by 0.07 to 0.08 eV per atom and 147 volumes by 2.2% on average."}, "notes": ["A learned potential took the relaxation's first steps, and DFT finished it. No distortion of lower symmetry was looked for, except any that an order of spins or orbitals brings, so the crystal may be unstable against one.", "The values with spin–orbit coupling rest on a further run, with no atom moved and the spins started along c. All the others leave it out. With Pa to Cm we haven't tested the coupling's effect on the formation energy against measurement, and it can differ much between functionals and between programs.", "The hull is built from a list of measured and predicted phases of these elements, in the same method. Most of those were relaxed by a learned potential and then loosely by DFT, which in a few left the potential's cell as it was.", "In our tests the cohesive energies of 22 transition metals missed by 0.4 eV per atom on average, and a compound carries its elements' errors in proportion.", "In our tests the cohesive energies of Th to Cm missed by up to 1 eV per atom.", "Without spin–orbit coupling, which lowers free atoms of Tl, Pb, Bi and Po, the cohesive energy is too high.", "The density takes Pu's mass number as 244.", "A label such as Se1 counts that element's sites, in the structure's order.", "Our list of phases has no other structure of this formula, so none was compared.", "A partly filled 5f shell has several states in r²SCAN, and a calculation can end in one that is up to 0.1 eV per atom above the lowest, with another gap and another ranking of the magnetic orders.", "The moments on plutonium are the spins alone, without the orbital moment, which opposes the spin and is usually as large or larger. The real moments on plutonium, and their order, may be quite different, or they may vanish. With five 5f electrons plutonium's real moment is about 1 μB at most, and with six it is zero, so a larger spin here doesn't mean a larger real moment.", "Plutonium has no stable isotope, so this crystal is radioactive.", "Its two gaps alone don't show whether spin–orbit coupling has inverted the bands.", "r²SCAN+rVV10 can choose the wrong magnetic order, or give one to a crystal that really has none."], "caution": "Some of these results are doubtful; see the notes after them.", "values": {"formation_energy_eV_per_atom": -1.013, "energy_above_hull_meV_per_atom": 45, "cohesive_energy_eV_per_atom": 4.03, "band_gap_eV": 0.45, "gap_is_direct": false, "least_direct_gap_eV": 0.59, "density_g_per_cm3": 8.31, "volume_Å3_per_atom": 26.51, "magnetic_order": "ferromagnetic", "kind_of_order_is_decided_in_this_method": false, "net_moment_μB_per_formula_unit": 5.0, "formation_energy_with_spin_orbit_eV_per_atom": -0.959, "band_gap_with_spin_orbit_eV": 0.43, "dimensions_of_bonding": 3, "is_polar": false, "nearest_neighbours_Å": {"Ag–Se": 2.67, "Pu–Se": 2.89, "Pb–Se": 3.11}, "neighbours": {"Ag": "4 Se (1 at 2.67, 2 at 2.70 and 1 at 2.83 Å), 2 Ag at 2.79 Å, 2 Pu at 3.42 Å and 1 Pb at 3.46 Å", "Pb": "7 Se (2 at 3.11, 4 at 3.22 and 1 at 3.23 Å) and 1 Ag at 3.46 Å", "Pu": "6 Se (1 at 2.89, 4 at 2.93 and 1 at 2.94 Å) and 2 Ag at 3.42 Å [PuSe₆ octahedron, angles 85 to 98°]", "Se1": "1 Ag at 2.67 Å, 2 Pu at 2.93 Å and 3 Pb (2 at 3.22 and 1 at 3.23 Å)", "Se2": "3 Pu (2 at 2.93 and 1 at 2.94 Å) and 2 Pb at 3.11 Å", "Se3": "3 Ag (2 at 2.70 and 1 at 2.83 Å), 1 Pu at 2.89 Å and 2 Pb at 3.22 Å"}, "lowest_mixture_of_other_formulas": [{"formula": "Pu2Se3", "space_group": "Pnma", "share_of_atoms": 0.417, "formation_energy_eV_per_atom": -1.929, "structure_is_from": "the Materials Project"}, {"formula": "PbSe", "space_group": "Fm-3m", "share_of_atoms": 0.333, "formation_energy_eV_per_atom": -0.669, "structure_is_from": "the Materials Project"}, {"formula": "Ag2Se", "space_group": "P2_12_12_1", "share_of_atoms": 0.25, "formation_energy_eV_per_atom": -0.125, "structure_is_from": "the Materials Project"}], "energy_above_that_mixture_meV_per_atom": 45}, "structure": {"cell": {"a": 8.45, "b": 4.217, "c": 9.166, "beta": 103.16}, "sites": [["Ag", "2e", 0.0888, 0.25, 0.0779], ["Pb", "2e", 0.1914, 0.25, 0.7333], ["Pu", "2e", 0.6742, 0.25, 0.6706], ["Se", "2e", 0.0999, 0.25, 0.3715], ["Se", "2e", 0.5697, 0.25, 0.3424], ["Se", "2e", 0.7452, 0.25, 0.9946]], "relaxed_in": "r²SCAN+rVV10", "before_relaxation": {"source": "a calculated one from the Alexandria database", "space_group": "P2_1/m", "cell": {"a": 8.518, "b": 4.216, "c": 9.224, "beta": 103.56}, "sites": [["Ag", "2e", 0.0913, 0.25, 0.0809], ["Pb", "2e", 0.1927, 0.25, 0.736], ["Pu", "2e", 0.6736, 0.25, 0.6654], ["Se", "2e", 0.1027, 0.25, 0.3732], ["Se", "2e", 0.5626, 0.25, 0.3423], ["Se", "2e", 0.743, 0.25, 0.9911]]}}, "notes_on_the_results": {"notes": ["Through its 4 Se, Ag shares edges with 2 Ag, 3 Pb and 2 Pu, and corners with 2 Ag (Ag–Se–Ag 103°), 3 Pb and 1 Pu. Through its 7 Se, Pb shares faces with 2 Pb, edges with 3 Ag, 2 Pb and 4 Pu, and corners with 3 Ag and 6 Pu. Through its 6 Se, Pu shares edges with 2 Ag, 4 Pb and 4 Pu, and corners with 1 Ag and 6 Pb.", "The formation energy is relative to fcc Ag, fcc Pb, distorted δ-Pu (not its usual form, antiferromagnetic in r²SCAN+rVV10, unlike the real metal) and trigonal Se.", "The magnetic order is undecided, since the lowest states are too close to rank with confidence.", "The gap depends on the order: in r²SCAN+rVV10 and on the same k-points, another state, with opposed spins and no net moment, has a gap that is 0.37 eV wider.", "The band gap is indirect, from a point near k = (0.27, 0, 0.43) to the zone-boundary point k = (0, 0.5, 0.5). Both edges of the gap belong to the majority spin. The least direct gap within one spin lies at a point near k = (0.34, 0, −0.57). r²SCAN puts the filled 5f levels of plutonium too high and the empty ones too low, so the real gap may be much wider than r²SCAN's. Here k is in the reciprocal axes of the conventional cell."]}, "run_times": {"relaxation_and_ground_state": ["The learned potential PET-OMat, first guess at the structure, which DFT may not use (12 atoms): 9 s on 4 vCPUs (AMD EPYC).", "r²SCAN+rVV10 single point, 5 runs (12 atoms, spin-polarised): from 65 s to 3.2 min (both of those: 36 k-points, light settings) on 4 vCPUs (Intel Xeon), summing to 9.2 min.", "r²SCAN+rVV10 single point, 11 runs (spin-polarised): from 19 s (12 atoms, 48 k-points, light settings) to 13 min (48 atoms, 12 k-points, light settings) on 16 vCPUs, summing to 27 min.", "r²SCAN+rVV10 relaxation, 4 runs (spin-polarised): from 2.7 min (12 atoms, 144 k-points, 2 steps) to 12 min (24 atoms, 72 k-points, 4 steps) on 16 vCPUs (Intel Xeon), summing to 24 min.", "r²SCAN+rVV10 single point with band energies, 4 runs (12 atoms, spin-polarised): from 51 s (36 k-points, bands at 18 k-points) to 2.4 min (144 k-points, bands at 10 k-points) on 16 vCPUs, summing to 6.7 min.", "r²SCAN+rVV10+SOC single point with band energies, 2 runs (12 atoms, 36 k-points): 4.4 min (bands at 18 k-points) and 18 min (with a search for the band edges over many further k-points) on 16 vCPUs (Intel Xeon).", "Together these used 22 vCPU-hours."]}}